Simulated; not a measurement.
{"formula": "Y2ZnAl", "space_group": "Fm-3m", "property": "orbital make-up of the electronic states", "method": {"name": "r²SCAN, with Löwdin's projections of the states", "program": "our DFT code", "known_error": "In our tests on 61 crystals, our DFT code and VASP agreed within 0.05 eV on a centre and 1 point on a share nine times in ten, but another choice of orbitals often changes a share by 10 to 60% of itself, and typically moves a centre by 0.1 eV, or by 0.3 for an early metal's d and 0.7 for a metal's p."}, "notes": ["Our DFT code projects the states on free atoms' orbitals, made orthogonal by Löwdin's method, and our own script averages over energy, so counts and shares are approximate.", "A shell's centre is the mean energy of the middle 80% of its filled states, over all its element's atoms, and its marks are the means around their 10% and 90% points. Its count includes its share of the bonds, so a formally empty shell has one too.", "In our tests against measurement (in arXiv:1505.05245 and arXiv:2007.11150), r²SCAN put the d states of Zn and Cd 1.6 to 3.2 eV too high.", "Energies are from the Fermi level, and states are counted down to −17 eV. A shell may have gaps between its marks, so its centre is a mean and needn't be a level. Weight in a distant band can pull a mark far out, and the centre too.", "Densities of states are of both spins, and are converged to about 5%, except beside narrow peaks and in dips. Those at the Fermi level are averaged over about 0.1 eV, so beside a steep edge they take in its tail.", "The rest of the states lies in shells that aren't named, such as most elements' outer s, or in no orbital, as between the atoms. Most metals' empty p shells aren't projected on, so their neighbours' counts and shares take in part of that weight.", "The d shell of Y is wide enough to take in part of the neighbours' states, so its weight in the filled states and at the Fermi level can be too high."], "values": {"filled_shells": {"Y 4d": {"electrons_per_atom": 2.3, "centre_eV": -1.81, "lower_mark_eV": -4.7, "upper_mark_eV": -0.2}, "Zn 3d": {"electrons_per_atom": 9.9, "centre_eV": -7.23, "lower_mark_eV": -7.3, "upper_mark_eV": -7.2}, "Al 3p": {"electrons_per_atom": 2.6, "centre_eV": -1.76, "lower_mark_eV": -4.3, "upper_mark_eV": -0.6}}, "states_at_the_fermi_level_per_eV_per_atom": 0.56, "mean_states_per_eV_per_atom_in_ranges_from_the_fermi_level": {"−1.5 to 0 eV": 0.63, "−0.3 to 0 eV": 0.67, "0 to 0.3 eV": 0.49, "0 to 1.5 eV": 0.71}, "shares_at_the_fermi_level_percent": {"Y 4d": 81, "Al 3p": 4, "Zn 3d": 1, "the rest": 14}, "states_at_the_fermi_level_per_eV_per_atom_of_its_element": {"Y 4d": 0.91, "Zn 3d": 0.013, "Al 3p": 0.085}}, "structure": {"cell": {"a": 7.181}, "sites": [["Y", "8c", 0.25, 0.25, 0.25], ["Zn", "4a", 0, 0, 0], ["Al", "4b", 0.5, 0.5, 0.5]], "relaxed_in": "r²SCAN", "starting_structure": "a calculated one from the Open Quantum Materials Database"}, "ground_state": {"method": "r²SCAN", "program": "our DFT code", "energy_above_hull_meV_per_atom": 5, "magnetic_order": "none"}, "notes_on_the_results": {"notes": ["Within 1.5 eV of the Fermi level the density of states, per eV and atom and averaged over about 0.1 eV, is highest (1.43) at +1.30 eV. Within 1.5 eV of the Fermi level it is lowest (0.33) at +0.75 eV."]}, "run_times": {"this_property": ["Our DFT code, r²SCAN single point with density of states (4 atoms, 9×9×9 k-mesh, 16×16×16 k-mesh for the density of states): 12 s on 4 vCPUs (AMD EPYC)."]}}